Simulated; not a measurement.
{"formula": "C24H30B2N2O2", "space_group": "P-1", "property": "band gap under pressure", "method": {"name": "r²SCAN+rVV10, from cells of slightly less and more volume with the shape and atoms relaxed, at 0 K", "program": "dft", "known_error": "In our tests of r²SCAN on nine mostly stiff crystals without moments, the gap's dE/d ln V was on average 1.0 eV from the measured one and its dE/dP 7 meV per GPa, though a soft crystal's error per GPa can be many times that."}, "notes": ["Its molecules, chains or layers are only weakly bound to one another, so the modulus, and any slope per GPa, is rough."], "caution": "Some of these results are doubtful; see the notes after them.", "structure": {"cell": {"a": 6.922, "b": 7.177, "c": 10.797, "alpha": 82.2, "beta": 79.11, "gamma": 69.62}, "sites": [["C", "2i", 0.0341, 0.2283, 0.0612], ["C", "2i", 0.0652, 0.1354, 0.4087], ["C", "2i", 0.14, 0.8148, 0.5301], ["C", "2i", 0.1646, 0.1853, 0.7328], ["C", "2i", 0.2084, 0.9469, 0.4403], ["C", "2i", 0.2145, 0.083, 0.1245], ["C", "2i", 0.2104, 0.2995, 0.6242], ["C", "2i", 0.37, 0.3722, 0.1488], ["C", "2i", 0.3244, 0.0272, 0.7755], ["C", "2i", 0.4466, 0.4805, 0.2314], ["C", "2i", 0.4269, 0.9002, 0.3844], ["C", "2i", 0.4146, 0.2552, 0.5654], ["H", "2i", 0.038, 0.8453, 0.99], ["H", "2i", 0.0868, 0.334, -0.0072], ["H", "2i", 0.0075, 0.2173, 0.783], ["H", "2i", 0.0889, 0.6842, 0.8691], ["H", "2i", 0.087, 0.4223, 0.5878], ["H", "2i", 0.1677, 0.9604, 0.178], ["H", "2i", 0.2357, 0.48, 0.1093], ["H", "2i", 0.2461, 0.669, 0.5551], ["H", "2i", 0.3253, 0.5409, 0.3106], ["H", "2i", 0.3452, 0.012, 0.0523], ["H", "2i", 0.2977, 0.9302, 0.8578], ["H", "2i", 0.4905, 0.6052, 0.1789], ["H", "2i", 0.488, 0.3252, 0.0652], ["H", "2i", 0.4527, 0.3386, 0.4787], ["H", "2i", 0.4159, 0.6192, 0.7288], ["B", "2i", 0.2932, 0.1909, 0.2177], ["O", "2i", 0.1264, 0.2682, 0.3269], ["N", "2i", 0.4765, 0.0153, 0.281]], "relaxed_in": "r²SCAN+rVV10", "starting_structure": "a measured one from the Crystallography Open Database"}, "values": {"gap_slope_with_pressure_meV_per_GPa": 11.9, "gap_slope_with_log_volume_eV": -0.14, "least_direct_gap_slope_with_log_volume_eV": -0.14, "hydrostatic_bulk_modulus_GPa": 12.0}, "ground_state": {"method": "r²SCAN+rVV10", "program": "dft", "energy_above_hull_meV_per_atom": 169, "band_gap_eV": 1.72, "magnetic_order": "none"}, "notes_on_the_results": {"notes": ["With 2% less and more volume (steps of 0.02 in ln V), and the shape and atoms relaxed, the pressure changes by +0.26 and −0.22 GPa, which is a bulk modulus of 12.0 GPa. Each 1% of volume changes a by 0.45%, b by 0.38% and c by 0.28%, and the angles too.", "The r²SCAN+rVV10 gap changes by +3 meV when squeezed and by −3 meV when stretched, so dE/d ln V is −0.14 eV and dE/dP is 11.9 meV per GPa.", "The gap stays direct, so the least direct gap has nearly the same slope.", "A slope of under 1 eV in the volume is within the method's error, so even its sign is unsure.", "The remaining notes are on the crystal's structure and ground state.", "Its volume ends 8% smaller than in the measured structure from which it began. The calculation leaves out thermal and zero-point expansion.", "In our tests on crystals of molecules, so narrow a gap in r²SCAN+rVV10 was typically 25 to 40% narrower than HSE06's, which may itself be too narrow."]}, "run_times": {"this_property": ["r²SCAN+rVV10 relaxation in a fixed cell, 11 runs (60 atoms, 90 k-points): from 33 s (8 steps) to 2.0 min (7 steps) on 16 vCPUs, summing to 12 min.", "r²SCAN+rVV10 single point with band energies, 3 runs (60 atoms, 24 k-points, bands at 41 k-points): 18 to 21 s each on 16 vCPUs (Intel Xeon), summing to 59 s.", "Together these used 3.6 vCPU-hours."]}}